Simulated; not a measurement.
{"formula": "TiSnO4", "space_group": "Cmmm", "property": "surface energy and band edges", "of": {"face": "(1 0 0)", "termination": "O, with TiSnO2 at 1.34 Å beneath it as cut"}, "method": {"name": "r²SCAN on a slab, with HSE06 for the band edges that are marked so", "program": "dft", "known_error": "In our tests on ten faces, ionisation energies were on average 0.4 eV off in HSE06 and 0.8 in r²SCAN, and up to 1.1 and 1.7 too low (MgO), and seven faces' affinities 0.3 and 0.4 eV off on average, and up to 0.9 and 1.2; the surface energy is untested."}, "notes": ["The band edges are the crystal's own, and leave out the face's states in the gap.", "The cut breaks 9.8 Ti–O (1.96 Å) bonds per nm², for the two new faces together.", "The slab is bare and stoichiometric. A learned potential (PET-OMat) chose its cut and starting positions, from which r²SCAN relaxed it, with its middle held. A reconstruction may have been missed.", "The values leave out spin–orbit coupling.", "The remaining notes are on the crystal's structure and ground state.", "The gap in r²SCAN is typically 20 to 30% too narrow, by our tests."], "caution": "Some of these results are doubtful; see the notes after them.", "values": {"surface_energy_J_per_m2": 1.21, "ionisation_energy_eV": 8.47, "electron_affinity_eV": 6.26, "ionisation_energy_hse06_eV": 9.32, "electron_affinity_hse06_eV": 5.92, "gap_at_face_eV": 1.77, "filled_surface_states_above_valence_top_eV": 0.44, "tensile_surface_stress_averaged_over_directions_N_per_m": 1.0, "outer_atoms_move_out_from_slab_middle_A": {"O": 0.07}}, "structure": {"cell": {"a": 6.619, "b": 6.643, "c": 3.071}, "sites": [["Ti", "2a", 0, 0, 0], ["Sn", "2c", 0.5, 0, 0.5], ["O", "4g", 0.2969, 0, 0], ["O", "4j", 0, 0.1871, 0.5]], "relaxed_in": "r²SCAN", "starting_structure": "a calculated one from the Materials Project", "slab": {"atoms": 42, "thickness_A": 23.2, "surface_cell": {"a": 3.07, "b": 6.64, "gamma": 90.0}}}, "ground_state": {"method": "r²SCAN", "program": "dft", "energy_above_hull_meV_per_atom": 25, "magnetic_order": "none"}, "notes_on_the_results": {"notes": ["The surface energy isn't converged with thickness: a thinner slab gives 1.32 J/m².", "The surface stress isn't converged with thickness: a thinner slab gives 0.4 N/m."]}, "run_times": {"this_property": ["The learned potential PET-OMat, first guess at the structure, which DFT may not use (6 atoms): 12 s on 4 vCPUs (AMD EPYC).", "The learned potential PET-OMat, screening and relaxations of candidate slabs, 3 runs (at most 128 atoms): from 43 s (1 face) to 4.7 min (13 faces) on 16 vCPUs, summing to 6.2 min.", "r²SCAN relaxation in a fixed cell, 6 runs (cell with vacuum): from 8 s (30 atoms, 18 k-points, 5 steps) to 20 s (30 atoms, 24 k-points, 5 steps) on 16 vCPUs (AMD EPYC), summing to 80 s.", "r²SCAN single point, 9 runs: from 4 s (6 atoms, 210 k-points) to 29 s (30 atoms, 28 k-points, cell with vacuum) on 4 vCPUs (AMD EPYC), summing to 1.8 min.", "r²SCAN single point, 4 runs (cell with vacuum): from 12 s (42 atoms, 28 k-points) to 17 s (30 atoms, 35 k-points) on 16 vCPUs (AMD EPYC), summing to 56 s.", "r²SCAN single point with band energies, 3 runs (cell with vacuum): from 22 s to 28 s (both of those: 42 atoms, 28 k-points, bands at 28 k-points) on 16 vCPUs (AMD EPYC), summing to 78 s.", "r²SCAN single point with band energies (6 atoms, 128 k-points, bands at 1 k-point): 3 s on 4 vCPUs (AMD EPYC).", "HSE06 single point (6 atoms, 128 k-points): 6 s on 16 vCPUs (AMD EPYC).", "HSE06 single point, 3 runs (cell with vacuum): from 48 s (18 atoms, 12 k-points) to 96 s (30 atoms, 8 k-points) on 16 vCPUs (AMD EPYC), summing to 3.9 min.", "Together these used 3.8 vCPU-hours.", "These runs were for 3 cuts of its faces together."]}}